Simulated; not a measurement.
{"formula": "Sr2MgSb2", "space_group": "Cmc2_1", "property": "band gap's change with temperature", "method": {"name": "the non-adiabatic theory of Allen, Heine and Cardona, with r²SCAN's electrons and harmonic phonons from displaced atoms in a supercell", "program": "VASP 6.6.1, with our DFT code for the Born charges, the electronic permittivity and the expansion's effect on the gap; UPET 0.3.1 for the learned potentials; phonopy 4.13.0 to test the phonons; and our own scripts for the force constants, the longest polar waves, Fröhlich's estimate and the expansion", "known_error": "In our tests on tetrahedral group IV, III–V and II–VI semiconductors, 12 slopes near 300 K were typically 12% off measurement, mostly too gentle, and 15 zero-point shifts 40% off (most against the values in Miglio et al., arXiv:2011.12765), mostly too large in size, but other crystals may err far more: in LiH the method missed nearly all of the gap's measured fall from 0 to 300 K."}, "notes": ["Each shift, and each change of the cell, is from the static crystal, whose atoms are at rest. A band edge's shift is positive upward in energy. The edges' wave vectors are the ground state's, and a real or warm crystal may order its valleys otherwise. Excitons, spin–orbit coupling and the phonons' anharmonicity are left out.", "The thermal expansion is by the quasi-harmonic approximation to first order, in the learned potential PET-OMAD, on a structure that the potential relaxed and DFT didn't. Its strains are put on the cell that is given, and DFT gives their effect on the gap.", "The phonons were calculated in one supercell, of 80 atoms and with one wave vector for its electrons, and interpolated to a mesh of 16×16×10, with a correction for longer polar waves.", "The interpolation has the atoms' dipoles but not their quadrupoles, which overstates the piezoelectric coupling to sound, and can steepen the gap's fall by a few hundredths of a meV/K.", "With Sb, spin–orbit coupling can change an edge and its shift.", "The vibrations are calculated without rVV10, in the cell that was relaxed with it.", "Fröhlich's binding, αħω, is what the field of the polar phonons alone would give a carrier at its band edge, and is only for comparison. Its mass is the square of the mean of √m over directions and over the edge's bands, a polar phonon's energy from the edge.", "A band edge's k is in the reciprocal vectors of the cell that is given.", "The remaining notes are on the crystal's structure and ground state.", "Without spin–orbit coupling, a narrow gap in r²SCAN+rVV10 of a compound of Sb, Te, Hg or Tl can be too wide as well as too narrow.", "With spin–orbit coupling a gap in r²SCAN+rVV10 is usually too narrow, so it needn't be nearer the real one than the gap without."], "caution": "Some of these results are doubtful; see the notes after them.", "structure": {"cell": {"a": 4.766, "b": 17.834, "c": 7.938}, "sites": [["Sr", "4a", 0, 0.0293, 0], ["Sr", "4a", 0, 0.2027, 0.3264], ["Mg", "4a", 0, 0.4051, 0.1545], ["Sb", "4a", 0, 0.1713, 0.7423], ["Sb", "4a", 0, 0.4364, 0.7891]], "relaxed_in": "r²SCAN+rVV10", "starting_structure": "a calculated one, made by putting other elements into a structure from the Materials Project or the Crystallography Open Database and relaxing it with the learned potential PET-OMat"}, "values": {"slope_at_300_K_meV_per_K": null, "zero_point_shift_meV": null, "shift_at_300_K_meV": null, "change_from_0_to_300_K_meV": null, "band_gap_at_300_K_in_r²SCAN+rVV10_eV": null, "by_vibrations_at_a_fixed_lattice": {"slope_at_300_K_meV_per_K": -0.23, "zero_point_shift_meV": -55, "shift_at_300_K_meV": -105}, "valence_edge_at_a_fixed_lattice": {"at": "a point near k = (0.04, 0.11, 0)", "slope_at_300_K_meV_per_K": 0.14, "zero_point_shift_meV": 31, "shift_at_300_K_meV": 63}, "conduction_edge_at_a_fixed_lattice": {"at": "the zone-boundary point k = (0, 1, 0)", "slope_at_300_K_meV_per_K": -0.09, "zero_point_shift_meV": -23, "shift_at_300_K_meV": -41}, "frohlich_coupling": {"hole": 0.98, "electron": 0.79}, "frohlich_binding_meV": {"hole": 20, "electron": 16}, "frohlich_mass_m_e": {"hole": 0.6, "electron": 0.37}, "mean_electronic_permittivity": 8.3, "mean_static_permittivity": 14.2, "mean_polar_phonon_meV": 21, "mean_phonon_meV": 15, "rms_displacement_along_one_axis_pm": {"Mg": {"0 K": 6.1, "300 K": 11.6}, "Sr": {"0 K": 4.7, "300 K": 12.2}, "Sb": {"0 K": 4.1, "300 K": 10.8}}}, "ground_state": {"method": "r²SCAN+rVV10", "program": "our DFT code", "energy_above_hull_meV_per_atom": 0, "band_gap_eV": 1.17, "band_gap_with_spin_orbit_eV": 1.01, "magnetic_order": "none"}, "notes_on_the_results": {"notes": ["The expansion changes the volume by +0.40% at 0 K and +1.35% at 300 K, by which temperature it has changed a by +0.36%, b by +0.61% and c by +0.38%.", "That would move the gap by +5 meV at 0 K and +21 meV at 300 K, with a slope of +0.068 meV/K.", "A second learned potential, PET-MAD, gives its own expansion, likewise of a structure that it relaxed, which moves the gap by +1 meV at 0 K and −11 meV at 300 K, with a slope of −0.040 meV/K.", "The two potentials differ too much for either to be trusted.", "With that expansion the gap's shifts at 0 and 300 K would be −50 and −84 meV, with a slope of −0.161 meV/K. Those totals are too unsure to be among the values, and the shifts at a fixed lattice aren't those of a real crystal.", "Halving that mesh moves the shifts at 0 and 300 K by 10 and 12 meV, and the slope by 0.01 meV/K.", "The valence edge's shift was taken 0.06 Å⁻¹ from it, at the nearest point that the sums' meshes hold, which makes it less sure.", "In VASP's runs for the vibrations, the gap between the wave vectors of the ground state's edges is 1.18 eV before any shift."]}, "run_times": {"this_property": ["Our DFT code, r²SCAN single point (10 atoms, 80 k-points): 11 s on 4 vCPUs (AMD EPYC).", "Our DFT code, r²SCAN DFPT permittivity and Born charges with their ground state (10 atoms, 80 k-points, 270-point k-mesh for the density and further k-points of its own for the field's response): 58 s on 16 vCPUs (AMD EPYC).", "The learned potential PET-OMAD, relaxation, and quasi-harmonic phonons in supercells (10-atom unit cell): 53 s on 4 vCPUs (Intel Xeon).", "Our DFT code, r²SCAN+rVV10 single point, 7 runs (10 atoms, 144 k-points): 19 to 26 s each on 4 vCPUs (AMD EPYC), summing to 2.6 min.", "Our DFT code, r²SCAN+rVV10 single point with band energies, 8 runs (10 atoms, 36 k-points): from 11 s (bands at 1 k-point) to 27 s (bands at 31 k-points) on 4 vCPUs (AMD EPYC), summing to 2.9 min.", "The learned potential PET-MAD, relaxation, and quasi-harmonic phonons in supercells (10-atom unit cell): 59 s on 4 vCPUs (Intel Xeon)."]}}